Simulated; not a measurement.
{"formula": "NaMgAlH6", "space_group": "P4_2nm", "property": "electric field gradients and quadrupole couplings", "method": {"name": "r²SCAN", "program": "dft", "known_error": "In our tests on 74 crystals, 83 quadrupole couplings of various elements lay typically 10% from the measured ones, and within 25% four times in five, though small ones can be far off."}, "notes": ["The gradients are for atoms at rest. Vzz is the tensor's principal value of largest size. A coupling is the size of eQVzz/h, for the isotope's tabulated quadrupole moment Q (Stone, IAEA, INDC(NDS)-0833, 2021). A site's number counts its element's sites in the structure's order.", "Our tests had no ²H.", "The remaining notes are on the crystal's structure and ground state.", "The gap in r²SCAN is typically 20 to 30% too narrow, by our tests."], "caution": "Some of these results are doubtful; see the notes after them.", "structure": {"cell": {"a": 4.514, "c": 8.9}, "sites": [["Na", "2a", 0, 0, 0], ["Mg", "2a", 0, 0, 0.3329], ["Al", "2a", 0, 0, 0.6656], ["H", "4c", 0.1744, 0.1744, 0.5148], ["H", "4c", 0.1985, 0.1985, 0.803], ["H", "4c", 0.2281, 0.2281, 0.1806]], "relaxed_in": "r²SCAN", "starting_structure": "a calculated one from the Alexandria database"}, "values": {"sites": {"Na": {"Vzz_1e21_V_per_m2": 0.43, "asymmetry": 0.66, "isotope": "23Na", "quadrupole_coupling_size_MHz": 1.08, "highest_NQR_line_MHz": 0.581}, "Mg": {"Vzz_1e21_V_per_m2": 0.41, "asymmetry": 0.11, "isotope": "25Mg", "quadrupole_coupling_size_MHz": 1.99, "highest_NQR_line_MHz": 0.597}, "Al": {"Vzz_1e21_V_per_m2": 0.38, "asymmetry": 0.36, "Vzz_axis": "at right angles to c", "isotope": "27Al", "quadrupole_coupling_size_MHz": 1.34, "highest_NQR_line_MHz": 0.392}, "H1": {"Vzz_1e21_V_per_m2": -0.58, "asymmetry": 0.97, "isotope": "2H", "quadrupole_coupling_size_MHz": 0.04, "highest_NQR_line_MHz": 0.04}, "H2": {"Vzz_1e21_V_per_m2": 0.79, "asymmetry": 0.47, "isotope": "2H", "quadrupole_coupling_size_MHz": 0.055, "highest_NQR_line_MHz": 0.048}, "H3": {"Vzz_1e21_V_per_m2": 0.84, "asymmetry": 0.41, "isotope": "2H", "quadrupole_coupling_size_MHz": 0.058, "highest_NQR_line_MHz": 0.049}}}, "ground_state": {"method": "r²SCAN", "program": "dft", "energy_above_hull_meV_per_atom": 39, "magnetic_order": "none"}, "notes_on_the_results": {"notes": ["By Löwdin's projections, Al's p orbital along the axis of Vzz holds 0.66 electrons, and the two across it 0.68 each on average. These counts move charge from anions to cations, so they compare only between sites with like neighbours, and to about 0.03 electron. In our tests an imbalance of under 0.2 electron followed the gradient poorly.", "Where the asymmetry is near 1, Vzz's sign and axis say little."]}, "run_times": {"this_property": ["r²SCAN single point with electric field gradients (18 atoms, 192 k-points): 8 s on 4 vCPUs (Intel Xeon).", "r²SCAN single point (18 atoms, 192 k-points): 14 s on 4 vCPUs (Intel Xeon).", "Together these used 88 vCPU-seconds."]}}